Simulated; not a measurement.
{"formula": "LaNbO4", "space_group": "C2/c", "property": "core-level shift in X-ray photoemission", "of": {"line": "Nb 3d", "reference": "niobium, in space group 229"}, "method": {"name": "r²SCAN without spin–orbit coupling, with a core electron taken out of one atom in a supercell of 72 atoms, and the valence electrons relaxed (ΔSCF). Our own script subtracts the reference crystal's result", "program": "VASP 6.6.1, with our DFT code and pydefect 0.10.1 for a charged supercell's images", "known_error": "In our tests on 16 lines of oxides with a gap, 11 shifts were 0.4 to 1.5 eV above the measured ones, by 1.1 on average, and the others, which were Ti's and those of the narrow-gap Bi₂O₂Se, were up to 0.8 below them."}, "notes": ["The hole leaves the supercell charged. The screening part includes a correction of +0.47 eV for its periodic images, with the electrons' permittivity of 4.2 to 4.6 that our DFT code gives in r²SCAN.", "Counted from the valence band's top, as the known error's measurements of such crystals are too, a shift tells as much of that top as of the atom's charge. Counted from the Fermi level, as most spectra are, the line would lie higher by up to that top's real distance from the conduction band. The top is r²SCAN's, whose error differs between kinds of state, so a small shift between two crystals with unlike tops may be the functional's.", "A positive shift is a higher binding energy than the reference's. The initial-state part is from the level's depth in the ground state, and the screening part is positive where the hole is screened less well than in the reference. Satellites, vibrations and surfaces are left out.", "The level's depth is from the crystal's own cell, and the screening part from two runs of the supercell with the same settings, with the hole and without. There the hole's atom is a species of its own, and the others may have softer PAW files.", "The reference was calculated at its measured structure.", "The remaining notes are on the crystal's structure and ground state.", "In a wide-gap oxide of Ti, V, Nb, Ta, Mo or W, the gap in r²SCAN is typically 0 to 15% below the measured edge of absorption, by our tests."], "structure": {"cell": {"a": 7.4, "b": 11.562, "c": 5.24, "beta": 131.51}, "sites": [["La", "4e", 0, 0.1287, 0.25], ["Nb", "4e", 0, 0.6069, 0.25], ["O", "8f", 0.1496, 0.2949, 0.6601], ["O", "8f", 0.2385, 0.4665, 0.1791]], "relaxed_in": "r²SCAN", "starting_structure": "a measured one from the Crystallography Open Database"}, "values": {"binding_energy_from_the_valence_band_top_eV": 204.29, "binding_energy_shift_eV": 1.99, "initial_state_part_eV": 0.02, "screening_part_eV": 1.97, "counted_from": "the valence band's top", "reference_counted_from": "the Fermi level"}, "ground_state": {"method": "r²SCAN", "program": "our DFT code", "energy_above_hull_meV_per_atom": 0, "magnetic_order": "none"}, "run_times": {"this_property": ["Our DFT code, r²SCAN DFPT permittivity and Born charges with their ground state (12 atoms, 60 k-points, 96-point k-mesh for the field's response in a reduced basis): 73 s on 16 vCPUs (AMD EPYC).", "pydefect, image-charge correction: 2 s on 4 vCPUs (AMD EPYC).", "Its runs, timed or not, include those on its reference."]}}